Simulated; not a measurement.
{"formula": "Ti3Pt2Ga2", "space_group": "C2/m", "property": "magnetic ground state among collinear orders", "method": {"name": "r²SCAN", "program": "dft", "known_error": "On metals with no moment on V to Ni or in an f shell in our tests, it told rightly whether a magnet has a net moment or is an antiferromagnet in 4 of 7, gave moments to 7 of 18 that have no magnetic order, and made weak magnets' moments several times too large. Its competing phases and elements may have used any of our builds. Put on one zero, their energies agreed within 0.13 meV per atom in nine of ten, but about one magnetic run in fifty ended in another state."}, "notes": ["The moments are spins alone, and a site's is that within a sphere whose radius is about 0.4 of its atom's shortest bond.", "A label such as Ti2 counts that element's sites, in the structure's order.", "The values with spin–orbit coupling rest on a further run, with no atom moved and the spins started along c. All the others leave it out.", "r²SCAN can give a metal moments that are too large, or that the real one lacks, and can choose the wrong order."], "caution": "Some of these results are doubtful; see the notes after them.", "values": {"magnetic_order": "antiferromagnetic", "kind_of_order_is_decided_in_this_method": false, "net_moment_μB_per_formula_unit": 0.0, "site_moments_μB": {"Ti2": [0.07, -0.07], "Ti3": [0.4, -0.4], "Ti4": [0.82, -0.82], "Pt2": [0.06, -0.06]}, "with_spin_orbit": {"sizes_of_spin_moments_μB": {"Ti": {"from": 0.0, "to": 0.81}}}, "without_it_on_the_same_k_points": {"sizes_of_spin_moments_μB": {"Ti": {"from": 0.0, "to": 0.82}}}, "list_of_orders_from_another_structure_or_filling": [{"order": "parallel spins", "energy_meV_per_magnetic_atom": 0}, {"order": "spins opposed in none of the Ti–Ti pairs at 2.87 Å, none at 3.09 Å, none at 5.10 Å, none at 5.12 Å and all at 7.29 Å", "energy_meV_per_magnetic_atom": 3.2}, {"order": "the ground state's order (spins opposed in none of the Ti–Ti pairs at 2.87 Å, 1/4 at 3.09 Å, 1/4 at 5.10 Å, half at 5.12 Å and all at 7.29 Å)", "energy_meV_per_magnetic_atom": 31}, {"order": "spins opposed in none of the Ti–Ti pairs at 3.09 Å and all at 5.10 Å (0.7 μB on only half of the Ti)", "energy_meV_per_magnetic_atom": 55}, {"order": "spins opposed in all of the Ti–Ti pairs at 2.87 Å, half at 3.09 Å, half at 5.10 Å, none at 5.12 Å and none at 7.29 Å (0.2 μB on Ti)", "energy_meV_per_magnetic_atom": 104}]}, "structure": {"cell": {"a": 18.534, "b": 2.883, "c": 8.465, "beta": 103.5}, "sites": [["Ti", "2a", 0, 0, 0], ["Ti", "2c", 0, 0, 0.5], ["Ti", "4i", 0.2003, 0, 0.3433], ["Ti", "4i", 0.2022, 0, 0.8616], ["Pt", "4i", 0.3435, 0, 0.4219], ["Pt", "4i", 0.3569, 0, 0.9258], ["Ga", "4i", 0.4311, 0, 0.2221], ["Ga", "4i", 0.4327, 0, 0.7086]], "relaxed_in": "r²SCAN", "starting_structure": "a calculated one from the Alexandria database"}, "ground_state": {"method": "r²SCAN", "program": "dft", "energy_above_hull_meV_per_atom": 90}, "notes_on_the_results": {"notes": ["By their coarse meshes of k-points, the list's energies can be several meV off.", "The runs in the list of orders had another structure, spin state or filling of the orbitals than the ground state, so their energies don't measure the coupling of its spins.", "The crystal's relaxation began in space group Immm with 7 atoms in the primitive cell, and didn't keep that symmetry.", "The magnetic order is undecided, since the lowest states are too close to rank with confidence. One of them has a net moment of 1.4 μB per formula unit, and the values are for another. Spins are parallel out to 5.77 Å, and opposed in all of the Ti4–Ti4 pairs at 6.91 Å and in none at 7.66 Å. That leaves out the Ti atoms with smaller moments.", "This is the lowest state found from 14 collinear starts. The list's distances and energies, per magnetic atom, are from rougher runs with fewer k-points, on the structure to which parallel spins first relaxed. With the two compared states relaxed and with the full k-points, this state lies 2.9 meV per magnetic atom below parallel spins. The list leaves out further states, from +96 up. The atoms that count as magnetic here are 1/3 of the Ti.", "This order ends lower than in the list, after a relaxation that shifts atoms by up to 0.16 Å.", "Parallel spins gain 21 meV per magnetic atom by a distortion that changes the crystal's symmetry, to which an opposed order led, and the comparison allows for that."]}}